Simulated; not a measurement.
{"formula": "YSnBi2", "space_group": "P4/mmm", "property": "optical response and colour of a metal", "method": {"name": "r²SCAN+rVV10", "program": "dft", "known_error": "In our tests on 21 metals, its reflectance near 633 nm missed the measured one by 4 percentage points in the median, but by 19 to 28 in copper, TiN and AuAl₂, and in an earlier test by 38 in VN."}, "notes": ["The spectrum is that of independent particles, without local fields or spin–orbit coupling. The free electrons' damping isn't calculated, but taken as 0.1 eV. The transitions between bands are smeared by 0.1 eV, and their lifetimes, which would smooth peaks and dips, are left out.", "A reflectance is a flat surface's at normal incidence, and the colour is that of its mirror reflection in daylight. They and ε are means over polarisations. The film is free-standing and has that mean ε, and the sunlight is AM1.5G. The sphere is far smaller than the wavelength, and a value for a range is a mean over photon energy. The dip is the lowest clear local minimum from 390 to 750 nm, and its place is only rough.", "The lowest plasmon is taken as the first energy at which ε₁ rises through zero with an ε₂ under 2, or under 5 if that zero is sharp. The strongest peak of energy loss can lie far higher. Over 8 eV ε₁ often grazes zero, so the plasmon can be many eV wide, and another zero could have counted. Its energy hasn't been tested against measurement."], "values": {"unscreened_plasma_energy_of_free_electrons_eV": 6.28, "least_unscreened_plasma_energy_over_polarisations_eV": 5.17, "polarisation_of_plasmon_and_onset": "along c", "lowest_plasmon_eV": 13.85, "interband_onset_eV": null, "reflectance_percent": {"450 nm": 54, "550 nm": 59, "633 nm": 64, "650 nm": 64}, "permittivity_at_633_nm": {"ε1": -8.3, "ε2": 20}, "dip_in_reflectance": {"wavelength_nm": 460, "reflectance_percent": 54}, "interband_ε2": {"0.5 eV": 68, "0.75 eV": 47, "1 eV": 31, "1.25 eV": 24, "1.5 eV": 23, "2 eV": 19, "3 eV": 16, "5 eV": 7.1}, "plasmonic_quality_−ε1/ε2_at_633_nm": 0.41, "colour_CIELAB": {"L*": 82, "a*": 2, "b*": 5, "C*": 5}, "sunlight_absorbed_by_an_opaque_piece_percent": 34, "daylight_through_a_10_nm_film_percent": 24, "width_of_hyperbolic_range_eV": 0.0, "absorption_of_a_small_sphere_in_water_um2_per_um3": {"400 to 700 nm": 15, "700 to 1350 nm": 4.5}, "mean_interband_ε2_from_800_to_2500_nm": 36}, "structure": {"cell": {"a": 4.227, "c": 6.45}, "sites": [["Y", "1a", 0, 0, 0], ["Sn", "1b", 0, 0, 0.5], ["Bi", "2h", 0.5, 0.5, 0.243]], "relaxed_in": "r²SCAN+rVV10", "starting_structure": "a calculated one from the Alexandria database"}, "ground_state": {"method": "r²SCAN+rVV10", "program": "dft", "energy_above_hull_meV_per_atom": 147, "magnetic_order": "none"}, "notes_on_the_results": {"notes": ["The free electrons' plasma energy is 6.28 eV (5.2 across c and 8.1 along c). The plasmon is given for light polarised along c, where the crystal conducts best. With the transitions between bands, the lowest plasmon lies at 13.85 eV, where that polarisation's ε₁ rises through zero and ε₂, with the free electrons' part, is 0.27.", "For light polarised along c, the ε₂ of the transitions between bands is already over 1 at 0.3 eV, the lowest energy that is looked at, so no onset is given. A clear window, in which it stays under 1 just above the plasmon, is looked for only where the plasmon lies under 5 eV.", "At 633 nm, by axis, ε is −4.0 + 22i across c and −17 + 17i along c. Depending on the polarisation, it reflects 59% across c and 74% along c, a contrast of 15 points.", "The absorption of a small sphere of it in water has no strong, clear peak between 0.5 and 5 eV, but rises to 67 μm² per μm³ by 5 eV. The sphere's plasmon needs ε₁ near −3.5 and a small ε₂."]}, "run_times": {"this_property": ["r²SCAN+rVV10 single point with independent-particle optics (4 atoms, 500 k-points, 66 bands, k·p interpolation between the k-points): 58 s on 4 vCPUs (AMD EPYC)."]}}